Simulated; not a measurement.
{"series": "On surfaces of HfF₄, SOCl₂ hands one Cl to a metal atom, and leaves with one of the surface's halogen atoms", "what_changes": "the face or the site", "about": "These values are gathered from the members' own records, and the series may have further members that aren't given here. A pair of members is compared in the methods that have both. The methods disagree on it if two put it in opposite orders, each by more than any stated margin, and it's otherwise too close to tell if one is within that margin. Signs are counted likewise. A percentage is null where the mean size is within the margin. Agreement between methods doesn't show that they're right.", "quantities": [{"quantity": "the barrier from the lowest earlier minimum on the surface to the saddle, in eV", "methods_and_checks": ["A model of a step in thermal atomic layer etching. Materials and reagents are varied systematically, so this pair needn't be a known or workable etch. A star marks what is bound to the surface. Each gas is the one written molecule, though some would condense or form dimers, as those of Al and Ga do strongly. Plane-wave PAW DFT on slabs in the DFT code, with no zero-point terms. A learned potential proposed the structures, r²SCAN+rVV10 converged them, and any other method is a single point on those. This sort missed our check against the temperatures at which chlorosilanes begin to exchange Cl for F on fluoride powders, which tests only an order. Over 14 cases, the path's highest point over the free reagent in r²SCAN+rVV10 put 16 of 22 like pairs (73%) in the measured order, where the mark was 75% and chance gives 50%. No other reagent or sort of surface was tested. Si(CH₃)₄, which doesn't react, lay above SiCl₄ on 5 of the 5 fluorides that have both values, where the mark was 5 of 6. No single step's measured barrier was found. RPBE has no dispersion term, so can put a state that dispersion binds, as it does a large adsorbed molecule, far too high. The methods' agreement is therefore also counted without it. A search with twice the effort and another seed led DFT to a highest saddle or a product over 0.1 eV lower in 8 of 28 repeated cases (by up to 1.19 eV), and to another sort of outcome in 3. On bare oxides alone, it found a lower one in 4 of 7. "], "members": [{"member": "HfF₄(100)", "note": "F* + SOCl₂ → Cl* + SOFCl. S goes to a terminal F of the same Hf atom. In r²SCAN+rVV10 this path's own products lie 0.2 eV above the saddle. No path was converged up to one of its minima, so a higher saddle may lie there. In r²SCAN+rVV10 another proposed path, which wasn't followed, has a saddle 0.2 eV lower. Its own record lists a doubt.", "r²SCAN+rVV10": 1.22, "HSE06-D3(BJ)": 1.33, "rev-vdW-DF2": 1.06, "RPBE": 0.88, "ωB97M-V": 1.29}, {"member": "amorphous HfF₄", "note": "F* + SOCl₂ → Cl* + SOFCl. S goes to a terminal F of the same Hf atom. In r²SCAN+rVV10 this path's own products lie 0.3 eV above the saddle. Its own record lists a doubt. It counts from the gas bound at another site.", "r²SCAN+rVV10": 0.74, "HSE06-D3(BJ)": 1.0, "rev-vdW-DF2": 0.77, "RPBE": 1.19, "ωB97M-V": 0.83}], "agreement": {"margin": 0.03, "all methods but RPBE": {"on_each_member's_sign": {"agree": 2, "disagree": 0}, "on_each_pair's_order": {"agree": 1, "disagree": 0}}, "all methods": {"on_each_member's_sign": {"agree": 2, "disagree": 0}, "on_each_pair's_order": {"agree": 0, "disagree": 1}}, "HSE06-D3(BJ) against r²SCAN+rVV10": {"on_each_member's_sign": {"agree": 2, "disagree": 0}, "on_each_pair's_order": {"agree": 1, "disagree": 0}, "mean_difference": 0.185, "mean_absolute_difference_as_percent_of_the_mean_size": 18.9, "mean_absolute_difference_in_changes_between_members_as_percent_of_their_mean_size": 31.2}, "rev-vdW-DF2 against r²SCAN+rVV10": {"on_each_member's_sign": {"agree": 2, "disagree": 0}, "on_each_pair's_order": {"agree": 1, "disagree": 0}, "mean_difference": -0.065, "mean_absolute_difference_as_percent_of_the_mean_size": 9.7, "mean_absolute_difference_in_changes_between_members_as_percent_of_their_mean_size": 39.6}, "ωB97M-V against r²SCAN+rVV10": {"on_each_member's_sign": {"agree": 2, "disagree": 0}, "on_each_pair's_order": {"agree": 1, "disagree": 0}, "mean_difference": 0.08, "mean_absolute_difference_as_percent_of_the_mean_size": 8.2, "mean_absolute_difference_in_changes_between_members_as_percent_of_their_mean_size": 4.2}, "RPBE against r²SCAN+rVV10": {"on_each_member's_sign": {"agree": 2, "disagree": 0}, "on_each_pair's_order": {"agree": 0, "disagree": 1}, "mean_difference": 0.055, "mean_absolute_difference_as_percent_of_the_mean_size": 40.3, "mean_absolute_difference_in_changes_between_members_as_percent_of_their_mean_size": 164.6}}}, {"quantity": "the largest rise on the whole way from the reactants to the products, any desorption included, in eV", "methods_and_checks": ["A model of a step in thermal atomic layer etching. Materials and reagents are varied systematically, so this pair needn't be a known or workable etch. A star marks what is bound to the surface. Each gas is the one written molecule, though some would condense or form dimers, as those of Al and Ga do strongly. Plane-wave PAW DFT on slabs in the DFT code, with no zero-point terms. A learned potential proposed the structures, r²SCAN+rVV10 converged them, and any other method is a single point on those. This sort missed our check against the temperatures at which chlorosilanes begin to exchange Cl for F on fluoride powders, which tests only an order. Over 14 cases, the path's highest point over the free reagent in r²SCAN+rVV10 put 16 of 22 like pairs (73%) in the measured order, where the mark was 75% and chance gives 50%. No other reagent or sort of surface was tested. Si(CH₃)₄, which doesn't react, lay above SiCl₄ on 5 of the 5 fluorides that have both values, where the mark was 5 of 6. No single step's measured barrier was found. RPBE has no dispersion term, so can put a state that dispersion binds, as it does a large adsorbed molecule, far too high. The methods' agreement is therefore also counted without it. A search with twice the effort and another seed led DFT to a highest saddle or a product over 0.1 eV lower in 8 of 28 repeated cases (by up to 1.19 eV), and to another sort of outcome in 3. On bare oxides alone, it found a lower one in 4 of 7. "], "members": [{"member": "HfF₄(100)", "note": "F* + SOCl₂ → Cl* + SOFCl. S goes to a terminal F of the same Hf atom. In r²SCAN+rVV10 this path's own products lie 0.2 eV above the saddle. No path was converged up to one of its minima, so a higher saddle may lie there. In r²SCAN+rVV10 another proposed path, which wasn't followed, has a saddle 0.2 eV lower. Its own record lists a doubt.", "r²SCAN+rVV10": 1.38, "HSE06-D3(BJ)": 1.33, "rev-vdW-DF2": 1.13, "RPBE": 1.12, "ωB97M-V": 1.4}, {"member": "amorphous HfF₄", "note": "F* + SOCl₂ → Cl* + SOFCl. S goes to a terminal F of the same Hf atom. In r²SCAN+rVV10 this path's own products lie 0.3 eV above the saddle. Its own record lists a doubt. It counts from the gas bound at another site.", "r²SCAN+rVV10": 1.08, "HSE06-D3(BJ)": 1.08, "rev-vdW-DF2": 1.01, "RPBE": 1.19, "ωB97M-V": 1.08}], "agreement": {"margin": 0.03, "all methods but RPBE": {"on_each_member's_sign": {"agree": 2, "disagree": 0}, "on_each_pair's_order": {"agree": 1, "disagree": 0}}, "all methods": {"on_each_member's_sign": {"agree": 2, "disagree": 0}, "on_each_pair's_order": {"agree": 0, "disagree": 1}}, "HSE06-D3(BJ) against r²SCAN+rVV10": {"on_each_member's_sign": {"agree": 2, "disagree": 0}, "on_each_pair's_order": {"agree": 1, "disagree": 0}, "mean_difference": -0.025, "mean_absolute_difference_as_percent_of_the_mean_size": 2.0, "mean_absolute_difference_in_changes_between_members_as_percent_of_their_mean_size": 16.7}, "rev-vdW-DF2 against r²SCAN+rVV10": {"on_each_member's_sign": {"agree": 2, "disagree": 0}, "on_each_pair's_order": {"agree": 1, "disagree": 0}, "mean_difference": -0.16, "mean_absolute_difference_as_percent_of_the_mean_size": 13.0, "mean_absolute_difference_in_changes_between_members_as_percent_of_their_mean_size": 60.0}, "ωB97M-V against r²SCAN+rVV10": {"on_each_member's_sign": {"agree": 2, "disagree": 0}, "on_each_pair's_order": {"agree": 1, "disagree": 0}, "mean_difference": 0.01, "mean_absolute_difference_as_percent_of_the_mean_size": 0.8, "mean_absolute_difference_in_changes_between_members_as_percent_of_their_mean_size": 6.7}, "RPBE against r²SCAN+rVV10": {"on_each_member's_sign": {"agree": 2, "disagree": 0}, "on_each_pair's_order": {"agree": 0, "disagree": 1}, "mean_difference": -0.075, "mean_absolute_difference_as_percent_of_the_mean_size": 15.0, "mean_absolute_difference_in_changes_between_members_as_percent_of_their_mean_size": 123.3}}}, {"quantity": "the saddle's energy from the gas, in eV", "methods_and_checks": ["A model of a step in thermal atomic layer etching. Materials and reagents are varied systematically, so this pair needn't be a known or workable etch. A star marks what is bound to the surface. Each gas is the one written molecule, though some would condense or form dimers, as those of Al and Ga do strongly. Plane-wave PAW DFT on slabs in the DFT code, with no zero-point terms. A learned potential proposed the structures, r²SCAN+rVV10 converged them, and any other method is a single point on those. This sort missed our check against the temperatures at which chlorosilanes begin to exchange Cl for F on fluoride powders, which tests only an order. Over 14 cases, the path's highest point over the free reagent in r²SCAN+rVV10 put 16 of 22 like pairs (73%) in the measured order, where the mark was 75% and chance gives 50%. No other reagent or sort of surface was tested. Si(CH₃)₄, which doesn't react, lay above SiCl₄ on 5 of the 5 fluorides that have both values, where the mark was 5 of 6. No single step's measured barrier was found. RPBE has no dispersion term, so can put a state that dispersion binds, as it does a large adsorbed molecule, far too high. The methods' agreement is therefore also counted without it. A search with twice the effort and another seed led DFT to a highest saddle or a product over 0.1 eV lower in 8 of 28 repeated cases (by up to 1.19 eV), and to another sort of outcome in 3. On bare oxides alone, it found a lower one in 4 of 7. "], "members": [{"member": "HfF₄(100)", "note": "F* + SOCl₂ → Cl* + SOFCl. S goes to a terminal F of the same Hf atom. In r²SCAN+rVV10 this path's own products lie 0.2 eV above the saddle. No path was converged up to one of its minima, so a higher saddle may lie there. In r²SCAN+rVV10 another proposed path, which wasn't followed, has a saddle 0.2 eV lower. Its own record lists a doubt.", "r²SCAN+rVV10": 0.03, "HSE06-D3(BJ)": 0.21, "rev-vdW-DF2": 0.2, "RPBE": 1.12, "ωB97M-V": -0.04}, {"member": "amorphous HfF₄", "note": "F* + SOCl₂ → Cl* + SOFCl. S goes to a terminal F of the same Hf atom. In r²SCAN+rVV10 this path's own products lie 0.3 eV above the saddle. Its own record lists a doubt.", "r²SCAN+rVV10": -0.21, "HSE06-D3(BJ)": 0.01, "rev-vdW-DF2": 0.0, "RPBE": 1.11, "ωB97M-V": -0.23}], "agreement": {"margin": 0.03, "all methods but RPBE": {"on_each_member's_sign": {"agree": 0, "disagree": 1, "too_close_to_tell": 1}, "on_each_pair's_order": {"agree": 1, "disagree": 0}}, "all methods": {"on_each_member's_sign": {"agree": 0, "disagree": 2}, "on_each_pair's_order": {"agree": 0, "disagree": 0, "too_close_to_tell": 1}}, "HSE06-D3(BJ) against r²SCAN+rVV10": {"on_each_member's_sign": {"agree": 0, "disagree": 0, "too_close_to_tell": 2}, "on_each_pair's_order": {"agree": 1, "disagree": 0}, "mean_difference": 0.2, "mean_absolute_difference_as_percent_of_the_mean_size": 166.7, "mean_absolute_difference_in_changes_between_members_as_percent_of_their_mean_size": 16.7}, "rev-vdW-DF2 against r²SCAN+rVV10": {"on_each_member's_sign": {"agree": 0, "disagree": 0, "too_close_to_tell": 2}, "on_each_pair's_order": {"agree": 1, "disagree": 0}, "mean_difference": 0.19, "mean_absolute_difference_as_percent_of_the_mean_size": 158.3, "mean_absolute_difference_in_changes_between_members_as_percent_of_their_mean_size": 16.7}, "ωB97M-V against r²SCAN+rVV10": {"on_each_member's_sign": {"agree": 1, "disagree": 0, "too_close_to_tell": 1}, "on_each_pair's_order": {"agree": 1, "disagree": 0}, "mean_difference": -0.045, "mean_absolute_difference_as_percent_of_the_mean_size": 37.5, "mean_absolute_difference_in_changes_between_members_as_percent_of_their_mean_size": 20.8}, "RPBE against r²SCAN+rVV10": {"on_each_member's_sign": {"agree": 0, "disagree": 1, "too_close_to_tell": 1}, "on_each_pair's_order": {"agree": 0, "disagree": 0, "too_close_to_tell": 1}, "mean_difference": 1.21, "mean_absolute_difference_as_percent_of_the_mean_size": 1004.2, "mean_absolute_difference_in_changes_between_members_as_percent_of_their_mean_size": 95.8}}}, {"quantity": "the adsorption energy, in eV", "methods_and_checks": ["A model of a step in thermal atomic layer etching. Materials and reagents are varied systematically, so this pair needn't be a known or workable etch. A star marks what is bound to the surface. Each gas is the one written molecule, though some would condense or form dimers, as those of Al and Ga do strongly. Plane-wave PAW DFT on slabs in the DFT code, with no zero-point terms. A learned potential proposed the structures, r²SCAN+rVV10 converged them, and any other method is a single point on those. This sort missed our check against the temperatures at which chlorosilanes begin to exchange Cl for F on fluoride powders, which tests only an order. Over 14 cases, the path's highest point over the free reagent in r²SCAN+rVV10 put 16 of 22 like pairs (73%) in the measured order, where the mark was 75% and chance gives 50%. No other reagent or sort of surface was tested. Si(CH₃)₄, which doesn't react, lay above SiCl₄ on 5 of the 5 fluorides that have both values, where the mark was 5 of 6. No single step's measured barrier was found. RPBE has no dispersion term, so can put a state that dispersion binds, as it does a large adsorbed molecule, far too high. The methods' agreement is therefore also counted without it. A search with twice the effort and another seed led DFT to a highest saddle or a product over 0.1 eV lower in 8 of 28 repeated cases (by up to 1.19 eV), and to another sort of outcome in 3. On bare oxides alone, it found a lower one in 4 of 7. "], "members": [{"member": "HfF₄(100)", "note": "F* + SOCl₂ → Cl* + SOFCl. Its own record lists a doubt.", "r²SCAN+rVV10": -1.2, "HSE06-D3(BJ)": -1.13, "rev-vdW-DF2": -0.86, "RPBE": 0.24, "ωB97M-V": -1.33}, {"member": "amorphous HfF₄", "note": "F* + SOCl₂ → Cl* + SOFCl. Its own record lists a doubt.", "r²SCAN+rVV10": -0.95, "HSE06-D3(BJ)": -0.99, "rev-vdW-DF2": -0.78, "RPBE": -0.08, "ωB97M-V": -1.06}], "agreement": {"margin": 0.03, "all methods but RPBE": {"on_each_member's_sign": {"agree": 2, "disagree": 0}, "on_each_pair's_order": {"agree": 1, "disagree": 0}}, "all methods": {"on_each_member's_sign": {"agree": 1, "disagree": 1}, "on_each_pair's_order": {"agree": 0, "disagree": 1}}, "HSE06-D3(BJ) against r²SCAN+rVV10": {"on_each_member's_sign": {"agree": 2, "disagree": 0}, "on_each_pair's_order": {"agree": 1, "disagree": 0}, "mean_difference": 0.015, "mean_absolute_difference_as_percent_of_the_mean_size": 5.1, "mean_absolute_difference_in_changes_between_members_as_percent_of_their_mean_size": 44.0}, "rev-vdW-DF2 against r²SCAN+rVV10": {"on_each_member's_sign": {"agree": 2, "disagree": 0}, "on_each_pair's_order": {"agree": 1, "disagree": 0}, "mean_difference": 0.255, "mean_absolute_difference_as_percent_of_the_mean_size": 23.7, "mean_absolute_difference_in_changes_between_members_as_percent_of_their_mean_size": 68.0}, "ωB97M-V against r²SCAN+rVV10": {"on_each_member's_sign": {"agree": 2, "disagree": 0}, "on_each_pair's_order": {"agree": 1, "disagree": 0}, "mean_difference": -0.12, "mean_absolute_difference_as_percent_of_the_mean_size": 11.2, "mean_absolute_difference_in_changes_between_members_as_percent_of_their_mean_size": 8.0}, "RPBE against r²SCAN+rVV10": {"on_each_member's_sign": {"agree": 1, "disagree": 1}, "on_each_pair's_order": {"agree": 0, "disagree": 1}, "mean_difference": 1.16, "mean_absolute_difference_as_percent_of_the_mean_size": 107.4, "mean_absolute_difference_in_changes_between_members_as_percent_of_their_mean_size": 228.0}}}, {"quantity": "the reaction energy, in eV", "methods_and_checks": ["A model of a step in thermal atomic layer etching. Materials and reagents are varied systematically, so this pair needn't be a known or workable etch. A star marks what is bound to the surface. Each gas is the one written molecule, though some would condense or form dimers, as those of Al and Ga do strongly. Plane-wave PAW DFT on slabs in the DFT code, with no zero-point terms. A learned potential proposed the structures, r²SCAN+rVV10 converged them, and any other method is a single point on those. This sort missed our check against the temperatures at which chlorosilanes begin to exchange Cl for F on fluoride powders, which tests only an order. Over 14 cases, the path's highest point over the free reagent in r²SCAN+rVV10 put 16 of 22 like pairs (73%) in the measured order, where the mark was 75% and chance gives 50%. No other reagent or sort of surface was tested. Si(CH₃)₄, which doesn't react, lay above SiCl₄ on 5 of the 5 fluorides that have both values, where the mark was 5 of 6. No single step's measured barrier was found. RPBE has no dispersion term, so can put a state that dispersion binds, as it does a large adsorbed molecule, far too high. The methods' agreement is therefore also counted without it. A search with twice the effort and another seed led DFT to a highest saddle or a product over 0.1 eV lower in 8 of 28 repeated cases (by up to 1.19 eV), and to another sort of outcome in 3. On bare oxides alone, it found a lower one in 4 of 7. "], "members": [{"member": "HfF₄(100)", "note": "F* + SOCl₂ → Cl* + SOFCl. Its own record lists a doubt.", "r²SCAN+rVV10": 0.19, "HSE06-D3(BJ)": 0.13, "rev-vdW-DF2": 0.27, "RPBE": 0.37, "ωB97M-V": 0.07}, {"member": "amorphous HfF₄", "note": "F* + SOCl₂ → Cl* + SOFCl. Its own record lists a doubt.", "r²SCAN+rVV10": 0.13, "HSE06-D3(BJ)": 0.08, "rev-vdW-DF2": 0.23, "RPBE": 0.35, "ωB97M-V": 0.02}], "agreement": {"margin": 0.03, "all methods but RPBE": {"on_each_member's_sign": {"agree": 1, "disagree": 0, "too_close_to_tell": 1}, "on_each_pair's_order": {"agree": 1, "disagree": 0}}, "all methods": {"on_each_member's_sign": {"agree": 1, "disagree": 0, "too_close_to_tell": 1}, "on_each_pair's_order": {"agree": 0, "disagree": 0, "too_close_to_tell": 1}}, "HSE06-D3(BJ) against r²SCAN+rVV10": {"on_each_member's_sign": {"agree": 2, "disagree": 0}, "on_each_pair's_order": {"agree": 1, "disagree": 0}, "mean_difference": -0.055, "mean_absolute_difference_as_percent_of_the_mean_size": 34.4, "mean_absolute_difference_in_changes_between_members_as_percent_of_their_mean_size": 16.7}, "rev-vdW-DF2 against r²SCAN+rVV10": {"on_each_member's_sign": {"agree": 2, "disagree": 0}, "on_each_pair's_order": {"agree": 1, "disagree": 0}, "mean_difference": 0.09, "mean_absolute_difference_as_percent_of_the_mean_size": 56.3, "mean_absolute_difference_in_changes_between_members_as_percent_of_their_mean_size": 33.3}, "ωB97M-V against r²SCAN+rVV10": {"on_each_member's_sign": {"agree": 1, "disagree": 0, "too_close_to_tell": 1}, "on_each_pair's_order": {"agree": 1, "disagree": 0}, "mean_difference": -0.115, "mean_absolute_difference_as_percent_of_the_mean_size": 71.9, "mean_absolute_difference_in_changes_between_members_as_percent_of_their_mean_size": 16.7}, "RPBE against r²SCAN+rVV10": {"on_each_member's_sign": {"agree": 2, "disagree": 0}, "on_each_pair's_order": {"agree": 0, "disagree": 0, "too_close_to_tell": 1}, "mean_difference": 0.2, "mean_absolute_difference_as_percent_of_the_mean_size": 125.0, "mean_absolute_difference_in_changes_between_members_as_percent_of_their_mean_size": 66.7}}}]}